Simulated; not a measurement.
{"defect": "Si in place of Ga", "place": "0.7 Å into the GaN from interface 1, the Ga face, (0001), of GaN under SiO₂", "stack": "SiO₂ on the polar faces of GaN", "series": ["Si on the Ga site of GaN in a stack of SiO₂ on the polar faces of GaN, by its depth at interface 1, the Ga face, (0001), of GaN under SiO₂"], "model": "The clean cell has 266 atoms and is 11.5 × 11.5 Å in the plane. It repeats 12 Å of GaN and 13 Å of amorphous SiO₂, with no vacuum. In the plane the GaN has r²SCAN's lattice constant (a = 3.184 Å). The film is one small, fully bonded network of about 2.3 g/cm³, which stands in for the glass. Interface 1 has 12 Ga–O bonds to the film. Interface 2 has seven N–Si and four N–Ga bonds to the film, with four Ga atoms in the film beside it. Both faces' bonding was chosen by counting electrons, to fill every bond and to offset the crystal's polarisation. The cell has one threefold Ga atom and three threefold O atoms. The cell is one of 48 networks that were annealed by switching bonds under a model of springs, with six H atoms on chosen sorts of site. The learned potential PET-MAD relaxed the lowest, and r²SCAN chose among eight for a low energy, a clean gap, a small field in the channel and a usual density. The cell was aged until 47 anneals and pushes with PET-MAD proposed nothing that r²SCAN put 0.01 eV lower. r²SCAN then relaxed its atoms and its period. A real interface has many local structures, and this is only one.", "method": "Plane-wave PAW DFT in our DFT code, with waves that fade out about a cutoff of 510 eV and end at 561, the one k-point (¼, ¼, ¼) and 0.01 eV of Gaussian smearing. The meta-GGA r²SCAN and the screened hybrid HSE06 each relaxed all the atoms, at a fixed lattice. The learned potential PET-MAD, which knows no charge, relaxed 54 starts near this site and proposed 14 forms. Rough neutral single points, and then the relaxed states' orbitals, suggested which charges could be stable with the Fermi level between about -1.0 and 4.8 eV on HSE06's scale below. No charge past ±4 was tried, nor past ±2 in a cell that differs from the clean one only by an O atom or an added H. r²SCAN relaxed the likeliest forms, and some that were built by rule, with the charge +4, +3, +2, +1, 0 or −1. In each charge that it held, it also relaxed any new form among the lowest two that another learned potential found from those forms and 32 or more distortions. That search had two rounds, whose starts and forms are counted together, repeats included. The second had more and other distortions, and handed up to twice as many forms to r²SCAN. HSE06 relaxed the lowest of them and further starts, with the charge +1, 0 or −1. Each charge's lowest state was then solved again, in every functional, with a free spin and a search for lower electronic states. A charge counts only if it stays at the defect. Its periodic images are removed by this study's own solution of Komsa and Pasquarello's model, with a Gaussian charge and a fitted dipole between layers of calculated permittivity, lined up at the far atoms. As a check, HSE06 relaxed each state again in a cell of twice the area, without that search. A layer's band edges are calculated apart, in the same functional on a k-mesh, and lined up by the potential at its inner atoms. They are the bulk material's, and lack a thin layer's confinement, though a monolayer's are those of the lone sheet. A crystal's have r²SCAN's shift from spin–orbit coupling, which nothing else has, and a glass's lie in the tails of its bands. No energy has vibrations or temperature.", "known_errors": "Against 10 measured levels of dangling bonds at Si and SiC under SiO₂, HSE06 was 0.58 eV off on average (28% of the gap). That failed our check, as it did no better between like cases than predicting no change. On Si its +1/0 levels were on average 0.31 eV too low (28%), and its 0/−1 levels 0.13 eV too high (12%). On SiC those of a C adatom over a second-layer C, which may not be the measured centre, were 2.01 eV too high (62%). On the hollow site, which was tried afterwards, its +1/0 level was 0.43 eV too low (13%), and its 0/−1 level 0.92 eV too high (28%). Against 46 measured levels of main-group defects in bulk crystals, placed in the middle of such stacks' channels, HSE06 gave a value for 43, and was 0.13 eV off on average (7% of the gap). That missed our marks, but beat predicting no change between like cases. Against 24 measured levels of transition metals placed likewise, HSE06 was 0.18 eV off on average (13% of the gap). That passed our check. Against 9 measured levels in insulators, which are less surely assigned, HSE06 gave a value for 7, and was 0.54 eV off on average (8% of the insulator's calculated gap), mostly too low. That missed our marks, but beat predicting no change between like cases. Against 36 measured valence offsets at insulators, HSE06 was 0.73 eV off on average (36% of their size), mostly too low. That missed our marks, but beat predicting no change between like cases. HSE06's isotropic hyperfine couplings were a median of 22% from 9 measured ones. That missed our marks, but beat predicting no change between like cases. This stack's HSE06 barrier for holes from GaN into amorphous SiO₂, at its (0001) face, is 1.16 eV (53%) under the median of 4 laboratories' measurements, which span 1.4 eV. This stack's HSE06 barrier for holes from GaN into amorphous SiO₂, at its (000-1) face, is 1.60 eV (60%) under the median of 2 laboratories' measurements, which span 1.1 eV. This stack's HSE06 barrier for electrons from GaN into amorphous SiO₂, at its (0001) face, is 0.31 eV (11%) over one laboratory's measurement. This stack's HSE06 barrier for electrons from GaN into amorphous SiO₂, at its (000-1) face, is 1.10 eV (52%) over one laboratory's measurement. A 4×4 k-mesh moved r²SCAN's formation energies of seven defects by up to 0.03 eV (about 1%) in a stack on Si that is 12 Å wide, and a Si vacancy's by 0.18 eV (about 5%) in one of 11 Å. The search for forms had one round unless the method says two, and it can miss a lower one, above all in a glass. After one round, a harder search put some charge over 0.1 eV lower in r²SCAN in 18 of 70 random defects, by 0.55 eV on average (19% of those formation energies) and up to 1.3. After two, a third round did so in 8 of 50 others, by 0.47 eV on average (23% of those formation energies) and up to 1.0. A state with fewer than two unpaired electrons had our DFT code's light search for lower electronic states, and its standard one lowered none of 180 such states. In 139 defects, VASP's r²SCAN levels on the same structures differed by 0.02 eV on average (0.8% of the first layer's HSE06 gap).", "notes": ["In HSE06 these atoms have left their sites in the clean stack, by up to 1.7 Å: in charge −1, O153 and O243. The energies and levels of such a charge include that rearrangement."], "conventions": "Edges, levels and orbitals count from each functional's own valence edge of GaN, where that layer comes nearest to the defect. A formation energy has the Fermi level there, and exchanges atoms with Si and α-Ga. A solid element has its r²SCAN structure, a dense k-mesh, and no spin unless it's Cr, Mn, Fe, Co or Ni. A hybrid's energy for a metal is a doubtful zero, as the program often warned there of an unstable state, and its search lowered Co and Ni by 0.1 to 0.3 eV an atom. Atoms keep their numbers in the clean stack. The near atoms' places count from the defect's centre, with z across the layers. Each is at its periodic image nearest that, so a bond may cross the cell's edge. An IAO charge is an atom's charge in our DFT code's intrinsic atomic orbitals. A distortion includes any shift of whole layers against each other, which so small a cell can exaggerate.", "the_site_in_the_clean_stack_in_HSE06": {"atoms": [{"atom": "Ga147", "bonds_angstrom": ["O 1.825", "N 1.964", "N 1.966", "N 1.987"], "bond_angles_degrees": [101.8, 104.5, 108.6, 109.9, 115.7, 116.2], "iao_charge": 0.96}]}, "band_edges_eV": {"HSE06": {"GaN": {"valence": 0.0, "conduction": 3.21}, "amorphous SiO₂": {"valence": -1.03, "conduction": 6.44}}, "HISS": {"GaN": {"valence": 0.0, "conduction": 4.06}, "amorphous SiO₂": {"valence": -1.33, "conduction": 7.21}}, "TASK": {"GaN": {"valence": 0.0, "conduction": 3.11}, "amorphous SiO₂": {"valence": -0.91, "conduction": 7.58}}, "r²SCAN": {"GaN": {"valence": 0.0, "conduction": 2.36}, "amorphous SiO₂": {"valence": -0.76, "conduction": 5.6}}, "G₀W₀ from HSE06, in the bulk crystal, on HSE06's scale, with no like correction to the defect's levels": {"known_error": "G₀W₀'s edges aren't shown to be better than the hybrids'. It has no vertex terms or vibrations, its gap of Si is 1.41 eV, or 26% over the 1.12 measured at room temperature, and a start from r²SCAN made seven crystals' gaps 6 to 15% narrower.", "GaN": {"valence": -0.8, "conduction": 3.11}}}, "lowest held charges as the Fermi level rises through the gap of GaN": {"HSE06": ["+1", "−1"], "HISS": ["+1", "−1"], "TASK": ["+1", "−1"], "r²SCAN": ["+1", "−1"]}, "charge_transition_levels": [{"charges": "+1/0", "eV": {"HSE06": 3.0, "HISS": 3.48, "TASK": 2.41, "r²SCAN": 2.31}, "against GaN": {"in the gap": ["HSE06", "HISS", "TASK", "r²SCAN"]}, "in_HSE06": {"both_charges_can_be_the_lowest": false, "mass_weighted_distortion_angstrom_root_u": 3.9, "from the edges of GaN, eV": {"over_valence": 3.0, "under_conduction": 0.21}, "from the edges of amorphous SiO₂, eV": {"over_valence": 4.03, "under_conduction": 3.44}, "at the fixed atoms of charge 0": {"vertical_level_eV": 1.82, "relaxation_energy_eV": 1.18}, "eV in a cell of twice the area": 3.0}}, {"charges": "+1/−1", "eV": {"HSE06": 2.87, "HISS": 3.36, "TASK": 2.27, "r²SCAN": 2.28}, "against GaN": {"in the gap": ["HSE06", "HISS", "TASK", "r²SCAN"]}, "in_HSE06": {"both_charges_can_be_the_lowest": true, "mass_weighted_distortion_angstrom_root_u": 15.0, "note": "The two charges differ in their bonds, so the distortion and any relaxation energy include that rebonding, which may have a barrier.", "from the edges of GaN, eV": {"over_valence": 2.87, "under_conduction": 0.34}, "from the edges of amorphous SiO₂, eV": {"over_valence": 3.9, "under_conduction": 3.57}, "eV in a cell of twice the area": 2.86}}, {"charges": "0/−1", "eV": {"HSE06": 2.73, "HISS": 3.24, "TASK": 2.12, "r²SCAN": 2.25}, "against GaN": {"in the gap": ["HSE06", "HISS", "TASK", "r²SCAN"]}, "in_HSE06": {"both_charges_can_be_the_lowest": false, "mass_weighted_distortion_angstrom_root_u": 14.3, "note": "The two charges differ in their bonds, so the distortion and any relaxation energy include that rebonding, which may have a barrier.", "from the edges of GaN, eV": {"over_valence": 2.73, "under_conduction": 0.48}, "from the edges of amorphous SiO₂, eV": {"over_valence": 3.77, "under_conduction": 3.7}, "at the fixed atoms of charge −1": {"vertical_level_eV": 0.68, "relaxation_energy_eV": 2.05}, "eV in a cell of twice the area": 2.73}}], "U = E(q+1) + E(q−1) − 2E(q), in eV, by q": {"0": {"HSE06": -0.26, "HISS": -0.24, "TASK": -0.29, "r²SCAN": -0.06}}, "charge_states": [{"charge": "+1", "formation_energy_eV": {"HSE06": -3.56, "HISS": -3.96, "r²SCAN": -2.98}, "in_HSE06": {"net_spin_moment_mu_B": 0, "atoms": [{"atom": "Si267", "bonds_angstrom": {"O241": 1.639, "N134": 1.787, "N133": 1.792, "N131": 1.809}, "bond_angles_degrees": [103.0, 106.0, 110.2, 111.7, 112.4, 113.7], "iao_charge": 1.53}], "new_bonds_angstrom": {"N131–Si267": 1.81, "N133–Si267": 1.79, "N134–Si267": 1.79, "O241–Si267": 1.64}, "largest_move_of_a_host_atom_angstrom": {"within 5 Å": 0.27, "beyond": 0.1}, "included_correction_for_periodic_images_eV": 0.12, "near_atoms_angstrom": {"Si267": [0.01, 0.01, 0.02], "O241": [0.08, 0.28, 1.64], "N133": [1.15, -1.25, -0.55], "N131": [-1.63, -0.52, -0.53], "N134": [0.46, 1.6, -0.67], "Si204": [-0.2, 1.68, 2.52], "Ga139": [-0.92, 2.99, -0.13], "Ga119": [0.42, 1.69, -2.66], "Ga118": [1.25, -1.34, -2.6], "Ga144": [-3.09, 0.71, -0.32], "Ga116": [-1.78, -0.61, -2.61], "Ga150": [2.3, 2.25, -0.11], "Ga149": [3.08, -1.03, -0.09], "Ga146": [0.74, -3.18, 0.01], "O261": [-1.07, 2.64, 1.6], "N102": [-0.06, -0.08, -3.27], "Ga143": [-2.33, -2.38, 0.2]}}, "change of HSE06's formation energy in a cell of twice the area, eV": 0.01}, {"charge": "0", "formation_energy_eV": {"HSE06": -0.57, "HISS": -0.48, "r²SCAN": -0.68}, "in_HSE06": {"net_spin_moment_mu_B": 1, "atoms": [{"atom": "Si267", "bonds_angstrom": {"O241": 1.647, "N131": 1.781, "N134": 1.792, "N133": 1.802}, "bond_angles_degrees": [101.3, 106.0, 109.8, 112.5, 113.5, 113.9], "iao_charge": 1.53}, {"atom": "Ga144", "bonds_angstrom": {"N126": 1.989, "N132": 2.0, "N131": 2.087}, "bond_angles_degrees": [104.9, 105.7, 109.2], "iao_charge": 0.6, "iao_charge_in_the_clean_stack": 0.97}], "new_bonds_angstrom": {"N131–Si267": 1.78, "N133–Si267": 1.8, "N134–Si267": 1.79, "O241–Si267": 1.65}, "largest_move_of_a_host_atom_angstrom": {"within 5 Å": 0.43, "beyond": 0.11}, "hirshfeld_spins": {"Ga144": 0.51}, "hyperfine_couplings_MHz": [{"atom": "Ga144", "isotope": "Ga-69", "isotropic": 3905.9, "principal_values": [3809.3, 3810.4, 4097.9]}, {"atom": "N126", "isotope": "N-14", "isotropic": 36.7, "principal_values": [32.9, 33.0, 44.3]}, {"atom": "N131", "isotope": "N-14", "isotropic": 37.2, "principal_values": [33.6, 33.8, 44.2]}, {"atom": "N132", "isotope": "N-14", "isotropic": 35.6, "principal_values": [32.4, 32.5, 41.9]}], "localised_orbitals": [{"eV": 2.31, "spin": "up", "filling": 1.0, "share_on_the_near_atoms": 0.63, "largest_shares": {"Ga144": 0.48, "N126": 0.09, "N131": 0.08, "N132": 0.07}}], "included_correction_for_periodic_images_eV": 0.0, "near_atoms_angstrom": {"Si267": [0.0, 0.0, 0.0], "O241": [0.07, 0.31, 1.62], "N131": [-1.6, -0.55, -0.56], "N134": [0.45, 1.59, -0.68], "N133": [1.17, -1.25, -0.55], "Si204": [-0.2, 1.71, 2.5], "Ga139": [-0.94, 2.97, -0.16], "Ga118": [1.24, -1.34, -2.6], "Ga119": [0.41, 1.68, -2.66], "Ga116": [-1.8, -0.59, -2.56], "Ga144": [-3.12, 0.72, 0.11], "Ga150": [2.29, 2.24, -0.12], "Ga149": [3.09, -1.02, -0.1], "Ga146": [0.74, -3.18, 0.0], "N102": [-0.06, -0.09, -3.28], "Ga143": [-2.32, -2.34, 0.18], "O261": [-1.0, 2.74, 1.6], "N132": [-2.73, 2.5, -0.71], "N126": [-4.85, 0.15, -0.7]}}, "change of HSE06's formation energy in a cell of twice the area, eV": 0.01, "higher_forms_without_the_electronic_search": {"r²SCAN": [{"eV_higher": 0.9, "net_spin_moment_mu_B": 1, "new_bonds_angstrom": {"N131–Si267": 1.77, "N133–Si267": 1.77, "N134–Si267": 1.77, "Ga150–O243": 1.83, "O241–Si267": 1.67}, "broken_bonds_angstrom": {"Ga150–O153": 3.39, "Si204–O243": 3.69}}]}}, {"charge": "−1", "formation_energy_eV": {"HSE06": 2.17, "HISS": 2.76, "r²SCAN": 1.57}, "in_HSE06": {"net_spin_moment_mu_B": 0, "atoms": [{"atom": "Si267", "bonds_angstrom": {"O241": 1.641, "N131": 1.766, "N134": 1.787, "N133": 1.788}, "bond_angles_degrees": [104.7, 106.2, 109.0, 109.5, 113.2, 114.3], "iao_charge": 1.52}, {"atom": "Ga150", "bonds_angstrom": {"O243": 1.823, "N135": 1.974, "N129": 1.974, "N134": 2.044}, "bond_angles_degrees": [103.1, 104.4, 107.4, 109.4, 112.7, 119.6], "iao_charge": 0.95, "iao_charge_in_the_clean_stack": 0.95}, {"atom": "O153", "bonds_angstrom": {"Si185": 1.629, "Ga136": 1.787}, "bond_angles_degrees": [118.1], "iao_charge": -0.89, "iao_charge_in_the_clean_stack": -0.81}, {"atom": "Si204", "bonds_angstrom": {"O261": 1.608, "O265": 1.628, "O241": 1.678, "Ga144": 2.476}, "bond_angles_degrees": [97.1, 101.5, 104.0, 107.8, 117.4, 127.1], "iao_charge": 1.44, "iao_charge_in_the_clean_stack": 1.78}, {"atom": "O243", "bonds_angstrom": {"Si185": 1.629, "Ga150": 1.823}, "bond_angles_degrees": [116.8], "iao_charge": -0.86, "iao_charge_in_the_clean_stack": -0.9}], "new_bonds_angstrom": {"N131–Si267": 1.77, "N133–Si267": 1.79, "N134–Si267": 1.79, "Ga144–Si204": 2.48, "Ga150–O243": 1.82, "O241–Si267": 1.64}, "broken_bonds_angstrom": {"Ga150–O153": 3.43, "Si204–O243": 4.01}, "largest_move_of_a_host_atom_angstrom": {"within 5 Å": 1.55, "beyond": 1.67}, "localised_orbitals": [{"eV": 1.17, "spin": "both", "filling": 1.0, "share_on_the_near_atoms": 0.72, "largest_shares": {"Ga144": 0.25, "Si204": 0.21, "O261": 0.1, "N131": 0.08}}], "included_correction_for_periodic_images_eV": 0.13, "near_atoms_angstrom": {"Si267": [-0.01, -0.11, -0.09], "O241": [-0.21, 0.04, 1.54], "N134": [0.45, 1.51, -0.69], "N131": [-1.59, -0.63, -0.68], "N133": [1.22, -1.3, -0.58], "Si204": [-1.38, 1.14, 2.02], "Ga144": [-2.97, 0.72, 0.17], "Ga139": [-0.87, 2.95, -0.1], "Ga150": [2.23, 2.18, 0.07], "Ga119": [0.45, 1.65, -2.64], "Ga116": [-1.77, -0.62, -2.61], "Ga118": [1.29, -1.36, -2.61], "O261": [-0.85, 2.62, 1.66], "Ga143": [-2.28, -2.36, 0.15], "Ga149": [3.13, -1.02, -0.08], "N102": [-0.02, -0.11, -3.3], "Ga146": [0.8, -3.22, -0.01], "N135": [3.55, 0.85, -0.53], "O243": [2.36, 2.56, 1.85], "O265": [-1.72, 1.22, 3.61], "N129": [2.62, 3.92, -0.78], "Si185": [2.65, 4.11, 2.25], "Ga136": [4.37, 4.52, -0.08], "O153": [4.1, 4.56, 1.68]}}, "change of HSE06's formation energy in a cell of twice the area, eV": 0.0, "higher_forms_without_the_electronic_search": {"r²SCAN": [{"eV_higher": 0.81, "net_spin_moment_mu_B": 0, "new_bonds_angstrom": {"N131–Si267": 1.75, "N133–Si267": 1.81, "N134–Si267": 1.8, "O241–Si267": 1.66}}]}}], "to_add_to_HSE06's_formation_energies_eV": {"with Ga from GaN that is in equilibrium with the element N": -1.12}, "charges_tried_and_not_held": {"r²SCAN": {"+4": "a hole lay in the stack's own filled states, wholly or in part", "+3": "a hole lay in the stack's own filled states, wholly or in part", "+2": "the charge or a change of bonds went elsewhere in the stack"}}, "agreement_of_the_functionals": {"formation_energies_of_one_sign": "3 of 3"}, "run_times": ["r²SCAN relaxation in our DFT code (266 atoms): 59 s on 16 vCPUs (AMD EPYC).", "search of the defect's forms with the learned potential PET-MAD, 2 runs (266 atoms): 310 to 345 s each on 16 vCPUs (AMD EPYC).", "r²SCAN single point with a search for lower states in our DFT code (266 atoms): 203 s on 16 vCPUs (AMD EPYC).", "r²SCAN rough single points on the proposed forms in our DFT code, 2 runs (266 atoms): 150 to 155 s each on 16 vCPUs (AMD EPYC 9755, Intel Xeon 6975P-C).", "r²SCAN relaxation in our DFT code, 13 runs (266 atoms): 12 to 32 s each on one H100.", "relaxations with a learned potential, and not DFT, 6 runs (266 atoms): 7 to 12 s each on one shared H100.", "r²SCAN single point with a search for lower states in our DFT code, 4 runs (266 atoms): 14 to 17 s each on one H100.", "HSE06 relaxation in our DFT code (266 atoms): 371 s on 16 vCPUs (AMD EPYC).", "HSE06 single point with a search for lower states in our DFT code (266 atoms): 41 s on one H200.", "HSE06 relaxation in our DFT code, 6 runs (266 to 532 atoms): 16 to 100 s each on one H100.", "HSE06 single point with a search for lower states in our DFT code, 5 runs (266 atoms): 40 to 48 s each on one H100.", "HISS single point with a search for lower states in our DFT code, 3 runs (266 atoms): 56 to 63 s each on one H100.", "HISS single point with a search for lower states in our DFT code (266 atoms): 93 s on one H200.", "TASK single point with a search for lower states in our DFT code, 3 runs (266 atoms): 14 to 17 s each on one H100.", "TASK single point with a search for lower states in our DFT code (266 atoms): 142 s on 16 vCPUs (AMD EPYC).", "HSE06 relaxation in our DFT code (532 atoms): 36 s on one H200."]}